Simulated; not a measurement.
{"formula": "Zr6ZnO", "space_group": "P-1", "property": "optical response and colour of a metal", "method": {"name": "r²SCAN", "program": "dft", "known_error": "In our tests on 21 metals, its reflectance near 633 nm missed the measured one by 4 percentage points in the median, but by 19 to 28 in copper, TiN and AuAl₂, and in an earlier test by 38 in VN."}, "notes": ["The spectrum is that of independent particles, without local fields or spin–orbit coupling. The free electrons' damping isn't calculated, but taken as 0.1 eV. The transitions between bands are smeared by 0.1 eV, and their lifetimes, which would smooth peaks and dips, are left out.", "A reflectance is a flat surface's at normal incidence, and the colour is that of its mirror reflection in daylight. They and ε are means over polarisations. The film is free-standing and has that mean ε, and the sunlight is AM1.5G. The sphere is far smaller than the wavelength, and a value for a range is a mean over photon energy.", "The lowest plasmon is taken as the first energy at which ε₁ rises through zero with an ε₂ under 2, or under 5 if that zero is sharp. The strongest peak of energy loss can lie far higher. Over 8 eV ε₁ often grazes zero, so the plasmon can be many eV wide, and another zero could have counted. Its energy hasn't been tested against measurement."], "structure": {"cell": {"a": 5.079, "b": 5.748, "c": 5.923, "alpha": 81.08, "beta": 66.61, "gamma": 89.2}, "sites": [["Zr", "2i", 0.0962, 0.6279, 0.7537], ["Zr", "2i", 0.2637, 0.1718, 0.4845], ["Zr", "2i", 0.4304, 0.7156, 0.1502], ["Zn", "1a", 0, 0, 0], ["O", "1h", 0.5, 0.5, 0.5]], "relaxed_in": "r²SCAN", "starting_structure": "a calculated one from the Alexandria database"}, "values": {"unscreened_plasma_energy_of_free_electrons_eV": 2.43, "least_unscreened_plasma_energy_over_polarisations_eV": 2.11, "polarisation_of_plasmon_and_onset": "in the direction in which the crystal conducts best", "lowest_plasmon_eV": 15.77, "interband_onset_eV": null, "reflectance_percent": {"450 nm": 55, "550 nm": 55, "633 nm": 57, "650 nm": 57}, "permittivity_at_633_nm": {"ε1": 0.51, "ε2": 25}, "interband_ε2": {"0.5 eV": 59, "0.75 eV": 47, "1 eV": 37, "1.25 eV": 32, "1.5 eV": 29, "2 eV": 25, "3 eV": 15, "5 eV": 7.6}, "colour_CIELAB": {"L*": 79, "a*": 1, "b*": 1, "C*": 1}, "sunlight_absorbed_by_an_opaque_piece_percent": 42, "daylight_through_a_10_nm_film_percent": 20, "width_of_hyperbolic_range_eV": 0.0, "absorption_of_a_small_sphere_in_water_um2_per_um3": {"400 to 700 nm": 13, "700 to 1350 nm": 4.4}, "mean_interband_ε2_from_800_to_2500_nm": 40}, "ground_state": {"method": "r²SCAN", "program": "dft", "energy_above_hull_meV_per_atom": 80, "magnetic_order": "none"}, "notes_on_the_results": {"notes": ["The free electrons' plasma energy is 2.43 eV (2.7 at 47° from a, 2.5 at 23° from c and 2.1 at 16° from b). The plasmon is given for light polarised in the direction in which the crystal conducts best. That polarisation's ε₁ first rises through zero at 0.56 eV, but with an ε₂ of 67 that is too damped to count as a plasmon. The lowest zero that is sharp, or has little loss, is the plasmon at 15.77 eV.", "For light polarised in the direction in which the crystal conducts best, the ε₂ of the transitions between bands is already over 1 at 0.3 eV, the lowest energy that is looked at, so no onset is given. A clear window, in which it stays under 1 just above the plasmon, is looked for only where the plasmon lies under 5 eV.", "At 633 nm, by axis, ε is −1.1 + 27i at 7° from a, 0.07 + 25i at 33° from c and 2.6 + 24i at 17° from b. Depending on the polarisation, the reflectance runs from 54 to 60%, a contrast of 6 points.", "The absorption of a small sphere of it in water has no strong, clear peak between 0.5 and 5 eV, but rises to 69 μm² per μm³ by 5 eV. The sphere's plasmon needs ε₁ near −3.5 and a small ε₂.", "From 0.63 eV to 1.24 eV, ε₁ is negative for one polarisation and positive for another, and that is the widest of several such stretches. But to count as hyperbolic it has to be larger in size than ε₂ in both, and no such range is 0.05 eV wide. Within that stretch it comes nearest at 0.92 eV, where ε is −4.3 + 43i at 42° from a and 11 + 35i at 29° from b."]}, "run_times": {"this_property": ["r²SCAN single point with independent-particle optics (8 atoms, 392 k-points, 76 empty bands): 26 min on 16 vCPUs (AMD EPYC)."]}}